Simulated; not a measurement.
{"formula": "S8O", "space_group": "Pca2_1", "property": "Bader charges", "method": {"name": "r²SCAN+rVV10, with Bader's analysis of the density", "program": "our DFT code", "known_error": "In our tests on over 100 crystals, our DFT code's and VASP's mean charges of an element differed by 0.01 e in the median, and by about 0.3 e at most, in perchlorates, where our DFT code's match a calculation with all the electrons."}, "notes": ["Sites are numbered by element in the order of the structure's list, and are given only where an element's atoms differ by 0.05 e or more.", "A Bader charge is not an oxidation state: in a salt it's usually smaller, and in an alloy it also counts how the atoms share the space.", "Our own script averages the atoms' charges, and gives any maximum of the density on a bond between two like atoms of a non-metal or metalloid to those atoms.", "The remaining notes are on the crystal's structure and ground state.", "In a crystal of molecules, the gap in r²SCAN+rVV10 was typically 35 to 45% narrower than by G₀W₀ in our tests."], "structure": {"cell": {"a": 13.177, "b": 8.01, "c": 7.91}, "sites": [["S", "4a", 0.0214, 0.0275, 0], ["S", "4a", 0.0311, 0.5342, 0.4914], ["S", "4a", 0.0915, 0.1406, 0.5696], ["S", "4a", 0.093, 0.3235, 0.3882], ["S", "4a", 0.121, 0.4524, 0.9201], ["S", "4a", 0.1457, 0.986, 0.1382], ["S", "4a", 0.2043, 0.5668, 0.0969], ["S", "4a", 0.2353, 0.8135, 0.9755], ["O", "4a", 0.1809, 0.8092, 0.8117]], "relaxed_in": "r²SCAN+rVV10", "starting_structure": "a measured one from the Crystallography Open Database"}, "values": {"mean_charges_e": {"S": 0.16, "O": -1.24}, "charges_of_unlike_sites_e": {"S1": 0.06, "S2": 0.0, "S3": -0.01, "S4": 0.01, "S5": 0.04, "S6": -0.07, "S7": -0.06, "S8": 1.26}, "mean_basin_volumes_Å3": {"S": 23.9, "O": 16.2}}, "ground_state": {"method": "r²SCAN+rVV10", "program": "our DFT code", "energy_above_hull_meV_per_atom": 48, "magnetic_order": "none"}, "run_times": {"this_property": ["Our DFT code, r²SCAN+rVV10 single point with Bader charges (36 atoms, 75 k-points): 58 s on 16 vCPUs (Intel Xeon)."]}}